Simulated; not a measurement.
{"material": "amorphous SiO₂/largely crystalline HfO₂ with an oxide layer of 75% Sc and 25% La", "family": "dipole layers between amorphous silica and largely crystalline hafnia", "design": {"dopant": "La", "codopant": "Sc", "share": 75}, "added_cations_1e14_per_cm2": {"La": 1.81, "Sc": 5.44}, "method": "Learned potentials made this structure. NEP89 quenched the two films, and PET-MAD relaxed them, and then, with every mass set to 25 u, melted the middle of the stack at 5000 K, held it at 3200 K for 4.5 ps, cooled it to 1400 K in 9 ps and then to 100 K, and relaxed it. r²SCAN at 500 eV (PAW, Γ point, dipole correction) then relaxed it for up to 12 steps, towards 0.12 eV/Å. Atoms tagged 0 stayed where the potentials put them, and those tagged 2 moved as one body. The undoped stacks' and crystalline oxides' values were calculated beforehand in the DFT code, with the same PAW files. A threshold shift is the vacuum step of a blank, which is the same stack with a layer of HfO₂, less this stack's.", "check_against_measurements": "This method missed its check: for six elements, differences between mean shifts were 0.32 V off, where 0.25 was allowed and predicting no change gives 0.44. That supports a large change's direction, and not its size. The other quantities are unchecked. Measured with Sc alone, in other stacks: −0.05 V for a whole film of its oxide, with fixed charge taken out (Adachi et al., ECS Transactions 11(4), 157, 2007).", "limits": "There is no silicon channel, gate metal or fixed charge, and the layer was put at the interface by hand. The potentials have no explicit long-range electrostatics. PET-MAD's energies favour large dipoles more than r²SCAN's do, so it probably exaggerates differences between layers. The slab's free faces can set its gap. The melt's height is fixed by an assumed volume for each oxide, which the added thickness mostly repeats.", "note": "This is one small glass. Its step scatters from glass to glass by 0.6 to 1.2 V, depending on the layer, so only the mean of many is a prediction. A state's shares are as the DFT code divides it among the atoms, and another division would give other shares.", "zero_of_the_shifts": "The blank only adds HfO₂ to HfO₂, which should shift nothing, yet its vacuum step lies 0.26 ± 0.05 V from that of the stack with no layer, for an unknown cause. So the zero of these shifts is unsure by about that much, and those from the blank were mostly more negative than the measured ones.", "threshold_shift_of_all_cells_V": {"mean": -0.344, "standard_error": 0.061, "cells": 128, "mean_from_the_stack_with_no_layer": -0.079}, "r2SCAN": {"vacuum_step_hafnia_less_silica_eV": -1.722, "slab_gap_eV": 4.357, "highest_filled_state_shares": {"Si": 0.0, "O": 0.95, "Hf": 0.04, "Sc": 0.0, "La": 0.0}, "lowest_empty_state_shares": {"Si": 0.0, "O": 0.32, "Hf": 0.37, "Sc": 0.18, "La": 0.12}, "threshold_shift_V": 0.326, "largest_force_left_eV_per_angstrom": 0.101, "dopants": {"La": {"effective_coordination_number": 4.13, "oxygen_bond_angstrom": 2.398, "share_of_its_oxygens_on_Si": 0.1, "share_of_its_oxygens_on_Hf": 0.8}, "Sc": {"effective_coordination_number": 4.46, "oxygen_bond_angstrom": 2.045, "share_of_its_oxygens_on_Si": 0.45, "share_of_its_oxygens_on_Hf": 0.65}}, "Si_O_Si_bridges": 43, "oxygens_on_one_Si": 10, "O_O_bonds": 0}, "structure_from_the_learned_potentials": {"cell_angstrom": [10.5, 10.5, 29.0], "elements": "Si O O Si O O O O O O O O O O Si O O O O Si O Si O Si O O O Si O O Si O Si Si O O O O O Si O O Si Si Si Si Si O O O O O O Si Si O O O Si Si Si Si O O O O O O Si Si O O O O Hf O O Hf Hf O O Hf O O O O O Hf Hf O O Hf Hf O O Hf O O O O O Hf O O O Hf Hf Hf O O Hf O O O Hf O O O O O O O O Hf O Hf Hf Hf Hf O O O O O O O O Hf Hf Hf Hf O O O O Sc O O La O O Sc Sc O Sc O La O O O Sc O Sc O", "tags": "10011111001101001000000010101101100110010001010000011001001111001111100122122122222111111222112121112121222112121222112211221121211122121222111111111111111111111111", "positions_angstrom": [[5.564, 5.183, 9.924], [6.033, 1.217, 6.36], [3.886, 8.082, 8.676], [3.166, 3.384, 11.039], [2.009, 10.178, 11.059], [0.027, 6.008, 12.328], [10.49, 0.166, 9.556], [6.991, 4.552, 10.401], [4.447, 2.524, 8.087], [1.002, 2.716, 5.323], [3.627, 2.977, 12.525], [7.247, 2.063, 10.957], [8.086, 0.843, 8.046], [1.352, 8.094, 9.727], [3.244, 1.565, 8.616], [6.092, 9.52, 7.892], [1.743, 4.143, 11.098], [9.304, 9.105, 8.095], [6.905, 5.936, 6.089], [1.547, 9.244, 5.927], [5.449, 5.414, 8.339], [9.769, 4.477, 8.556], [0.288, 3.91, 7.456], [2.596, 6.413, 6.05], [6.384, 0.029, 12.474], [10.462, 9.365, 5.648], [8.05, 10.176, 10.372], [6.982, 0.121, 7.062], [7.435, 7.324, 12.347], [4.302, 4.304, 10.373], [2.14, 1.703, 5.938], [9.302, 3.574, 11.653], [5.914, 6.92, 12.209], [4.805, 9.402, 8.863], [7.857, 9.764, 5.994], [8.85, 3.222, 9.101], [2.593, 4.973, 14.484], [8.753, 5.523, 7.866], [1.642, 5.239, 5.452], [2.226, 0.062, 12.598], [5.622, 3.816, 6.187], [9.032, 7.354, 6.031], [8.516, 5.862, 6.302], [7.665, 0.636, 11.619], [4.952, 2.414, 6.536], [0.723, 9.452, 10.409], [9.152, 8.893, 6.459], [4.192, 6.049, 6.03], [2.104, 0.169, 5.386], [2.278, 7.878, 5.345], [9.487, 4.816, 5.441], [2.935, 2.061, 10.108], [10.177, 8.975, 11.497], [5.515, 5.344, 6.703], [2.284, 7.912, 8.427], [5.137, 9.588, 10.438], [2.138, 6.531, 7.605], [2.01, 1.713, 7.574], [8.974, 10.386, 9.036], [0.893, 8.664, 14.709], [0.211, 4.588, 11.5], [8.087, 3.372, 10.518], [3.814, 0.082, 8.454], [1.738, 9.137, 7.53], [10.336, 5.128, 9.924], [8.698, 0.933, 12.805], [5.388, 5.767, 13.198], [3.855, 0.098, 12.713], [5.03, 9.72, 12.035], [0.465, 4.179, 5.866], [3.65, 2.209, 5.588], [4.945, 8.22, 12.702], [7.414, 9.99, 23.61], [2.166, 2.979, 23.628], [7.577, 8.112, 19.406], [2.166, 9.984, 23.616], [4.61, 6.476, 23.677], [4.754, 9.545, 18.418], [6.038, 2.98, 22.136], [9.854, 2.983, 23.674], [7.414, 2.987, 23.604], [0.793, 9.985, 22.144], [9.855, 6.486, 23.668], [0.55, 3.908, 13.281], [8.859, 6.432, 19.484], [10.211, 4.463, 18.53], [8.779, 2.444, 19.484], [2.432, 2.978, 14.111], [7.023, 1.242, 19.31], [2.166, 6.486, 23.626], [4.61, 2.974, 23.672], [0.796, 2.986, 22.153], [1.682, 4.622, 19.434], [0.466, 9.784, 15.794], [10.179, 4.734, 21.858], [10.185, 6.51, 17.893], [2.202, 8.232, 21.664], [1.902, 1.239, 18.333], [4.912, 1.14, 18.64], [4.461, 6.415, 16.223], [7.45, 8.234, 21.659], [2.885, 7.394, 16.975], [10.177, 8.236, 21.852], [3.723, 7.61, 18.849], [2.205, 4.737, 21.671], [8.708, 8.235, 23.241], [3.458, 1.227, 23.249], [3.247, 1.598, 19.696], [3.465, 3.627, 19.339], [7.452, 4.742, 21.655], [10.37, 1.17, 19.31], [4.609, 9.977, 23.674], [1.978, 7.438, 15.103], [9.855, 9.985, 23.667], [8.705, 1.234, 23.238], [7.449, 1.235, 21.652], [10.08, 1.226, 17.329], [6.286, 6.509, 19.999], [10.178, 1.238, 21.854], [4.922, 1.228, 21.853], [3.375, 9.974, 19.868], [0.717, 9.964, 20.068], [4.928, 4.731, 21.861], [3.458, 8.226, 23.25], [6.356, 3.097, 20.021], [8.191, 4.422, 19.609], [8.706, 4.734, 23.241], [2.009, 8.447, 19.658], [6.04, 9.98, 22.142], [0.978, 2.793, 20.1], [6.265, 9.902, 20.024], [3.431, 9.404, 16.891], [2.202, 1.239, 21.664], [4.926, 8.228, 21.859], [10.157, 7.714, 14.297], [7.415, 6.486, 23.62], [7.287, 4.57, 17.92], [0.796, 6.485, 22.15], [6.044, 6.481, 22.147], [3.461, 4.728, 23.254], [8.899, 10.029, 16.955], [7.268, 0.923, 17.296], [6.284, 8.367, 17.954], [3.262, 1.756, 15.408], [8.694, 10.272, 19.146], [9.935, 2.261, 13.604], [1.088, 8.019, 17.882], [0.754, 2.566, 15.463], [6.798, 1.212, 14.986], [1.733, 9.331, 13.516], [8.907, 8.09, 17.595], [9.327, 7.592, 12.461], [1.745, 0.903, 16.378], [2.12, 5.58, 17.735], [3.968, 6.363, 14.332], [1.083, 6.515, 20.027], [5.168, 5.257, 18.427], [7.996, 10.026, 15.232], [5.501, 6.618, 10.669], [10.117, 5.407, 16.093], [0.64, 5.708, 14.374], [1.411, 1.364, 13.105], [9.751, 3.36, 16.554], [8.576, 2.702, 15.064]]}, "structure_after_r2SCAN": {"cell_angstrom": [10.5, 10.5, 29.0], "elements": "Si O O Si O O O O O O O O O O Si O O O O Si O Si O Si O O O Si O O Si O Si Si O O O O O Si O O Si Si Si Si Si O O O O O O Si Si O O O Si Si Si Si O O O O O O Si Si O O O O Hf O O Hf Hf O O Hf O O O O O Hf Hf O O Hf Hf O O Hf O O O O O Hf O O O Hf Hf Hf O O Hf O O O Hf O O O O O O O O Hf O Hf Hf Hf Hf O O O O O O O O Hf Hf Hf Hf O O O O Sc O O La O O Sc Sc O Sc O La O O O Sc O Sc O", "tags": "10011111001101001000000010101101100110010001010000011001001111001111100122122122222111111222112121112121222112121222112211221121211122121222111111111111111111111111", "positions_angstrom": [[5.616, 5.186, 9.92], [6.033, 1.217, 6.36], [3.886, 8.082, 8.676], [3.183, 3.413, 11.01], [2.052, 10.156, 11.046], [0.071, 5.936, 12.405], [10.498, 0.135, 9.595], [6.991, 4.452, 10.383], [4.447, 2.524, 8.087], [1.002, 2.716, 5.323], [3.676, 2.918, 12.453], [7.361, 2.005, 11.009], [8.086, 0.843, 8.046], [1.351, 8.073, 9.73], [3.244, 1.565, 8.616], [6.092, 9.52, 7.892], [1.762, 4.171, 11.103], [9.304, 9.105, 8.095], [6.905, 5.936, 6.089], [1.547, 9.244, 5.927], [5.449, 5.414, 8.339], [9.769, 4.477, 8.556], [0.288, 3.91, 7.456], [2.596, 6.413, 6.05], [6.521, -0.059, 12.504], [10.462, 9.365, 5.648], [8.105, 10.129, 10.383], [6.982, 0.121, 7.062], [7.676, 7.353, 12.381], [4.294, 4.408, 10.402], [2.14, 1.703, 5.938], [9.359, 3.577, 11.656], [6.169, 6.904, 12.171], [4.805, 9.402, 8.863], [7.857, 9.764, 5.994], [8.896, 3.2, 9.113], [2.815, 4.787, 14.452], [8.753, 5.523, 7.866], [1.642, 5.239, 5.452], [2.364, -0.086, 12.592], [5.622, 3.816, 6.187], [9.032, 7.354, 6.031], [8.516, 5.862, 6.302], [7.783, 0.58, 11.65], [4.952, 2.414, 6.536], [0.744, 9.421, 10.441], [9.152, 8.893, 6.459], [4.192, 6.049, 6.03], [2.104, 0.169, 5.386], [2.278, 7.878, 5.345], [9.487, 4.816, 5.441], [2.928, 2.096, 10.087], [10.271, 8.939, 11.602], [5.515, 5.344, 6.703], [2.284, 7.912, 8.427], [5.205, 9.578, 10.424], [2.138, 6.531, 7.605], [2.01, 1.713, 7.574], [8.989, 10.379, 9.032], [1.46, 8.419, 14.784], [0.224, 4.599, 11.457], [8.14, 3.337, 10.537], [3.814, 0.082, 8.454], [1.738, 9.137, 7.53], [10.347, 5.148, 9.909], [8.819, 0.838, 12.85], [5.712, 5.67, 13.095], [3.982, 0.03, 12.673], [5.165, 9.654, 12.025], [0.465, 4.179, 5.866], [3.65, 2.209, 5.588], [5.166, 8.157, 12.684], [8.221, 9.536, 23.691], [2.973, 2.525, 23.708], [8.393, 7.682, 19.478], [2.973, 9.529, 23.696], [5.416, 6.022, 23.757], [5.555, 9.064, 18.508], [6.845, 2.525, 22.217], [10.66, 2.529, 23.754], [8.22, 2.532, 23.684], [1.6, 9.53, 22.224], [10.662, 6.032, 23.748], [0.678, 3.766, 13.321], [9.646, 6.025, 19.574], [10.899, 4.046, 18.63], [9.518, 2.033, 19.64], [2.622, 2.8, 14.115], [7.763, 0.815, 19.412], [2.973, 6.032, 23.707], [5.416, 2.52, 23.752], [1.602, 2.531, 22.233], [2.398, 4.196, 19.438], [1.106, 9.529, 15.91], [10.985, 4.28, 21.939], [10.968, 6.11, 17.978], [3.009, 7.777, 21.745], [2.563, 0.8, 18.333], [5.652, 0.707, 18.742], [4.963, 5.877, 16.193], [8.257, 7.779, 21.74], [3.577, 7.069, 17.006], [10.984, 7.781, 21.933], [4.438, 7.157, 18.882], [3.012, 4.282, 21.752], [9.515, 7.78, 23.322], [4.265, 0.772, 23.33], [3.936, 1.174, 19.678], [4.17, 3.244, 19.224], [8.259, 4.287, 21.735], [11.087, 0.749, 19.399], [5.416, 9.522, 23.755], [2.626, 7.303, 15.151], [10.662, 9.53, 23.747], [9.512, 0.78, 23.318], [8.256, 0.78, 21.733], [10.64, 0.928, 17.435], [7.132, 5.923, 20.065], [10.984, 0.783, 21.934], [5.729, 0.773, 21.933], [4.1, 9.546, 19.859], [1.487, 9.552, 20.163], [5.734, 4.276, 21.942], [4.265, 7.772, 23.33], [7.113, 2.685, 20.085], [8.936, 4.023, 19.715], [9.512, 4.28, 23.322], [2.746, 8.016, 19.742], [6.846, 9.526, 22.222], [1.777, 2.35, 20.165], [7.05, 9.439, 20.09], [4.491, 8.87, 16.854], [3.009, 0.785, 21.745], [5.732, 7.774, 21.939], [10.678, 7.485, 14.486], [8.222, 6.031, 23.701], [8.19, 4.024, 17.889], [1.603, 6.03, 22.23], [6.851, 6.026, 22.227], [4.268, 4.273, 23.335], [9.6, 9.644, 17.002], [7.905, 0.347, 17.403], [7.009, 7.72, 18.105], [3.544, 1.643, 15.384], [9.455, 9.863, 19.246], [10.132, 2.13, 13.678], [1.836, 7.716, 17.957], [1.006, 2.438, 15.519], [7.31, 0.668, 15.057], [2.003, 9.092, 13.444], [9.67, 7.739, 17.72], [9.545, 7.624, 12.747], [2.033, 0.862, 16.396], [2.572, 5.264, 17.736], [4.314, 6.035, 14.335], [1.86, 6.082, 20.11], [5.993, 4.927, 18.376], [8.744, 9.592, 15.239], [5.733, 6.64, 10.628], [10.54, 5.138, 16.208], [0.887, 5.48, 14.389], [1.545, 1.159, 13.222], [9.96, 3.184, 16.719], [8.836, 2.399, 15.207]]}, "run_times": ["melt and quench of 2 cells with the learned potential PET-MAD, 64 runs (164 atoms): 1,986 to 5,424 s each on 4 vCPUs (AMD EPYC, Intel Xeon).", "r²SCAN relaxation, 128 runs (164 atoms): 110 to 802 s each on 16 vCPUs (AMD EPYC, Intel Xeon).", "HSE06 single point, 4 runs (164 atoms): 373 to 626 s each on 16 vCPUs (AMD EPYC, Intel Xeon)."]}